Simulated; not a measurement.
{"formula": "YNb6Sn6", "space_group": "P6/mmm", "property": "optical response and colour of a metal", "method": {"name": "r²SCAN", "program": "dft", "known_error": "In our tests on 21 metals, its reflectance near 633 nm missed the measured one by 4 percentage points in the median, but by 19 to 28 in copper, TiN and AuAl₂, and in an earlier test by 38 in VN."}, "notes": ["The spectrum is that of independent particles, without local fields or spin–orbit coupling. The free electrons' damping isn't calculated, but taken as 0.1 eV. The transitions between bands are smeared by 0.1 eV, and their lifetimes, which would smooth peaks and dips, are left out.", "A reflectance is a flat surface's at normal incidence, and the colour is that of its mirror reflection in daylight. They and ε are means over polarisations. The film is free-standing and has that mean ε, and the sunlight is AM1.5G. The sphere is far smaller than the wavelength, and a value for a range is a mean over photon energy.", "The lowest plasmon is taken as the first energy at which ε₁ rises through zero with an ε₂ under 2, or under 5 if that zero is sharp. The strongest peak of energy loss can lie far higher. Over 8 eV ε₁ often grazes zero, so the plasmon can be many eV wide, and another zero could have counted. Its energy hasn't been tested against measurement."], "structure": {"cell": {"a": 5.779, "c": 9.613}, "sites": [["Y", "1a", 0, 0, 0], ["Nb", "6i", 0.5, 0, 0.2496], ["Sn", "2c", "1/3", "2/3", 0], ["Sn", "2d", "1/3", "2/3", 0.5], ["Sn", "2e", 0, 0, 0.3252]], "relaxed_in": "r²SCAN", "starting_structure": "a measured one from the Crystallography Open Database"}, "values": {"unscreened_plasma_energy_of_free_electrons_eV": 2.3, "least_unscreened_plasma_energy_over_polarisations_eV": 2.01, "polarisation_of_plasmon_and_onset": "across c", "lowest_plasmon_eV": 17.12, "interband_onset_eV": null, "reflectance_percent": {"450 nm": 46, "550 nm": 48, "633 nm": 51, "650 nm": 52}, "permittivity_at_633_nm": {"ε1": 2.1, "ε2": 19}, "interband_ε2": {"0.5 eV": 62, "0.75 eV": 53, "1 eV": 37, "1.25 eV": 35, "1.5 eV": 29, "2 eV": 19, "3 eV": 15, "5 eV": 14}, "colour_CIELAB": {"L*": 75, "a*": 2, "b*": 3, "C*": 4}, "sunlight_absorbed_by_an_opaque_piece_percent": 45, "daylight_through_a_10_nm_film_percent": 26, "width_of_hyperbolic_range_eV": 0.0, "absorption_of_a_small_sphere_in_water_um2_per_um3": {"400 to 700 nm": 14, "700 to 1350 nm": 4.7}, "mean_interband_ε2_from_800_to_2500_nm": 43}, "ground_state": {"method": "r²SCAN", "program": "dft", "energy_above_hull_meV_per_atom": 0, "magnetic_order": "none"}, "notes_on_the_results": {"notes": ["The free electrons' plasma energy is 2.30 eV (2.4 across c and 2.0 along c). The plasmon is given for light polarised across c, where the crystal conducts best. That polarisation's ε₁ first rises through zero at 0.30 eV, but with an ε₂ of 97 that is too damped to count as a plasmon. The lowest zero that is sharp, or has little loss, is the plasmon at 17.12 eV.", "For light polarised across c, the ε₂ of the transitions between bands is already over 1 at 0.3 eV, the lowest energy that is looked at, so no onset is given. A clear window, in which it stays under 1 just above the plasmon, is looked for only where the plasmon lies under 5 eV.", "At 633 nm, depending on the polarisation, it reflects 50% across c and 54% along c, a contrast of 4 points.", "The absorption of a small sphere of it in water has no strong, clear peak between 0.5 and 5 eV, but rises to 38 μm² per μm³ by 5 eV. The sphere's plasmon needs ε₁ near −3.5 and a small ε₂.", "From 2.93 eV to 3.51 eV, ε₁ is negative for one polarisation and positive for another, and that is the widest of several such stretches. But to count as hyperbolic it has to be larger in size than ε₂ in both, and no such range is 0.05 eV wide. Within that stretch it comes nearest at 3.12 eV, where ε is 6.3 + 16i across c and −1.2 + 15i along c."]}, "run_times": {"this_property": ["r²SCAN single point with independent-particle optics (13 atoms, 320 k-points, 114 empty bands): 46 min on 4 vCPUs (AMD EPYC)."]}}